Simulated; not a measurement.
{"formula": "Sc2PtGa3", "space_group": "Fmmm", "property": "optical response and colour of a metal", "method": {"name": "r²SCAN", "program": "dft", "known_error": "In our tests on 21 metals, its reflectance near 633 nm missed the measured one by 4 percentage points in the median, but by 19 to 28 in copper, TiN and AuAl₂, and in an earlier test by 38 in VN."}, "notes": ["The spectrum is that of independent particles, without local fields or spin–orbit coupling. The free electrons' damping isn't calculated, but taken as 0.1 eV. The transitions between bands are smeared by 0.1 eV, and their lifetimes, which would smooth peaks and dips, are left out.", "A reflectance is a flat surface's at normal incidence, and the colour is that of its mirror reflection in daylight. They and ε are means over polarisations. The film is free-standing and has that mean ε, and the sunlight is AM1.5G. The sphere is far smaller than the wavelength, and a value for a range is a mean over photon energy.", "The lowest plasmon is taken as the first energy at which ε₁ rises through zero with an ε₂ under 2, or under 5 if that zero is sharp. The strongest peak of energy loss can lie far higher. Over 8 eV ε₁ often grazes zero, so the plasmon can be many eV wide, and another zero could have counted. Its energy hasn't been tested against measurement."], "values": {"unscreened_plasma_energy_of_free_electrons_eV": 3.85, "least_unscreened_plasma_energy_over_polarisations_eV": 2.75, "polarisation_of_plasmon_and_onset": "along a", "lowest_plasmon_eV": 13.88, "interband_onset_eV": null, "reflectance_percent": {"450 nm": 49, "550 nm": 53, "633 nm": 54, "650 nm": 54}, "permittivity_at_633_nm": {"ε1": 2.9, "ε2": 22}, "interband_ε2": {"0.5 eV": 60, "0.75 eV": 28, "1 eV": 15, "1.25 eV": 20, "1.5 eV": 21, "2 eV": 21, "3 eV": 16, "5 eV": 11}, "colour_CIELAB": {"L*": 78, "a*": -1, "b*": 3, "C*": 4}, "sunlight_absorbed_by_an_opaque_piece_percent": 44, "daylight_through_a_10_nm_film_percent": 22, "width_of_hyperbolic_range_eV": 0.0, "absorption_of_a_small_sphere_in_water_um2_per_um3": {"400 to 700 nm": 14, "700 to 1350 nm": 5.5}, "mean_interband_ε2_from_800_to_2500_nm": 25}, "structure": {"cell": {"a": 6.488, "b": 8.61, "c": 14.982}, "sites": [["Sc", "8f", 0.25, 0.25, 0.25], ["Sc", "8g", 0.246, 0, 0], ["Pt", "8i", 0, 0, 0.1675], ["Ga", "8i", 0, 0, 0.3338], ["Ga", "16m", 0, 0.249, 0.083]], "relaxed_in": "r²SCAN", "starting_structure": "a calculated one from the Alexandria database"}, "ground_state": {"method": "r²SCAN", "program": "dft", "energy_above_hull_meV_per_atom": 61, "magnetic_order": "none"}, "notes_on_the_results": {"notes": ["The free electrons' plasma energy is 3.85 eV (5.1 along a, 3.3 along b and 2.7 along c). The plasmon is given for light polarised along a, where the crystal conducts best. That polarisation's ε₁ first rises through zero at 2.05 eV, but with an ε₂ of 17 that is too damped to count as a plasmon. The lowest zero that is sharp, or has little loss, is the plasmon at 13.88 eV.", "Up to 8 eV, the mean ε₂ of the transitions between bands has a local peak of 22 at 1.8 eV. For light polarised along a, the ε₂ of the transitions between bands is already over 1 at 0.3 eV, the lowest energy that is looked at, so no onset is given. A clear window, in which it stays under 1 just above the plasmon, is looked for only where the plasmon lies under 5 eV.", "At 633 nm, by axis, ε is −0.98 + 17i along a, 8.2 + 24i along b and 1.6 + 25i along c. Depending on the polarisation, it reflects 52% along a, 53% along b and 56% along c, a contrast of 4 points.", "The absorption of a small sphere of it in water has no strong, clear peak between 0.5 and 5 eV, but rises to 48 μm² per μm³ by 5 eV. The sphere's plasmon needs ε₁ near −3.5 and a small ε₂.", "From 0.91 eV to 2.05 eV, ε₁ is negative for one polarisation and positive for another, and that is the widest of several such stretches. But to count as hyperbolic it has to be larger in size than ε₂ in both, and no such range is 0.05 eV wide. Within that stretch it comes nearest at 1.12 eV, where ε is −18 + 15i along a, 10 + 19i along b and 16 + 19i along c."]}, "run_times": {"this_property": ["r²SCAN single point with independent-particle optics (12 atoms, 297 k-points, 173 bands, k·p interpolation between the k-points): 3.0 min on 4 vCPUs (AMD EPYC)."]}}